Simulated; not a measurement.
{"formula": "RbIrF6", "space_group": "P-1", "property": "refractive index and optical absorption", "method": {"name": "r²SCAN by independent particles, moved to HSE06's gap, without excitons, local fields, phonons or spin–orbit coupling", "program": "dft", "known_error": "We have no test on magnets, and in our tests on 54 other crystals with direct gaps over 1.2 eV, it missed the refractive index measured below the gap by 3% on average."}, "notes": ["Spin–orbit coupling, which is left out, may change the gap and this spectrum.", "The onsets share the error of HSE06's gap. In our one test on a magnet of a 4d or 5d metal HSE06's gap was about 2 eV wider than the measured one, and in 44 magnetic insulators of 3d metals it missed by 0.7 eV on average.", "The remaining notes are on the crystal's structure and ground state.", "The magnetic orders were compared without spin–orbit coupling, which is strong on Ir, and can change which is lowest.", "r²SCAN can choose the wrong magnetic order, or give one to a crystal that really has none."], "caution": "Some of these results are doubtful; see the notes after them.", "structure": {"cell": {"a": 5.001, "b": 5.066, "c": 5.124, "alpha": 97.65, "beta": 96.93, "gamma": 97.51}, "sites": [["Rb", "1a", 0, 0, 0], ["Ir", "1h", 0.5, 0.5, 0.5], ["F", "2i", 0.1878, 0.5827, 0.3016], ["F", "2i", 0.2982, 0.1874, 0.5785], ["F", "2i", 0.4261, 0.7074, 0.8148]], "relaxed_in": "r²SCAN", "starting_structure": "a guess, made by putting other elements into another crystal's structure, and relaxing or resizing it with learned potentials"}, "values": {"refractive_index_at_long_wavelengths": 1.66, "electronic_permittivity": 2.76, "refractive_index_at_589_nm": 1.29, "refractive_index_at_589_nm_by_polarisation": {"along a": 0.59, "at 45° from c": 1.58, "at 37° from b": 1.68}, "birefringence_at_long_wavelengths": 0.042, "birefringence_at_589_nm": 1.087, "abbe_number": null, "onset_of_direct_absorption_at_1_per_μm_eV": 2.01, "onset_above_band_gap_eV": 0.03, "onset_of_direct_absorption_at_10_per_μm_eV": 2.04, "direct_absorption_at_589_nm_per_μm": 9.3, "efficiency_of_an_ideal_solar_cell_0.5_μm_thick_by_direct_absorption_percent": 6.3}, "ground_state": {"method": "r²SCAN", "program": "dft", "energy_above_hull_meV_per_atom": 0, "magnetic_order": "antiferromagnetic"}, "notes_on_the_results": {"notes": ["Every transition is moved up by 1.51 eV, which makes the least direct gap 2.01 eV, as in HSE06. The band gap in HSE06 is 1.98 eV, and without phonons nothing is absorbed between the two.", "The transition across r²SCAN's least direct gap is forbidden or nearly so: its Kane energy 2|p|²/m is under 0.01 eV. No transition at that point up to 3.0 eV higher has a mean Kane energy of 1 eV. But absorption is strong just above that gap, so the transition across the least direct gap doesn't describe the edge.", "Some polarisation reaches 1 per μm at 2.01 eV, and each has done so by 3.10 eV. But they don't all reach it at once until 5.08 eV.", "Up to 9 eV, the mean ε₂, smoothed by 0.1 eV, has peaks of 0.74 at 2.1 eV, 0.42 at 3.2 eV, 4.1 at 5.6 eV and 0.52 at 6.8 eV.", "Light of 589 nm lies above the direct gap, so the index there is the real part of a complex one, which we haven't tested and which can change fast with the wavelength. The mean index doesn't rise from 656 nm to 486, where it is 1.78 and 1.69, so it has no Abbe number.", "The mean indices, the absorption, its onsets and the efficiency are from n and k averaged over the three principal polarisations, whose permittivities are the eigenvalues of the complex tensor. The electronic permittivity is the mean of those eigenvalues in the static limit, and so needn't be the mean index squared. At 589 nm the three polarisations have indices of 0.59, 1.58 and 1.68, and coefficients 4πk/λ of 27, 0.67 and 0.20 per μm. The onsets that are given for single polarisations are for linear ones, which needn't be these. Where the polarisations differ much, a real film or powder can be far from their mean, depending on its grains' size and orientation. Strong transitions at lower photon energies push at least one polarisation's ε₁ near or below zero there. Local fields and those transitions' lifetimes would move and weaken that resonance, so the values at this wavelength are only rough.", "Sunlight (AM1.5G) offers 15.0 mA/cm² above the band gap of 1.98 eV, of which a film 500 nm thick on a mirror, with no reflection at its front, absorbs 4.1. With only the radiative loss of a perfect absorber with that gap, a film's efficiency would be 6.3%. That is as uncertain as the absorption near the edge.", "The shift exceeds the gap that it corrects, so the strength of the absorption near the edge is uncertain. Where that absorption is strong, the index is uncertain too, even at long wavelengths. In a magnet one shift for all transitions is crude, and those within an ion's own shell, which colour many such crystals, are missing. If p, d or f levels of Ir form a band edge, spin–orbit coupling mixes them, which can brighten a weak or forbidden transition, though not one that parity forbids, and can shrink the spread between polarisations.", "The remaining notes are on the crystal's structure and ground state.", "The crystal's relaxation began in space group R-3 with 8 atoms in the primitive cell, and didn't keep that symmetry.", "Without a U, the gap in r²SCAN of a compound with moments on an open d shell can be several times too narrow.", "By the formula's charges, its Ir has four 5d electrons, and in an octahedron spin–orbit coupling usually leaves such an ion with no moment (J = 0). So the real crystal may well have no moments on Ir, and no order of them. In our tests K₂OsBr₆ and Ba₂YIrO₆ kept their moments even with the coupling, though both are really non-magnetic (Warzanowski et al., doi:10.1103/PhysRevB.108.125120, 2023; and Hammerath et al., arXiv:1707.06027, 2017)."]}, "run_times": {"this_property": ["HSE06 single point with band energies (16 atoms, 36 k-points, bands at 7 k-points, spin-polarised): 22 s on 16 vCPUs (AMD EPYC).", "r²SCAN single point with independent-particle optics (16 atoms, 160 k-points, 131 bands, k·p interpolation between the k-points, spin-polarised): 43 s on 16 vCPUs (AMD EPYC).", "r²SCAN single point with independent-particle optics (16 atoms, 160 k-points, 1 k-point for the optics, 32 empty bands, spin-polarised): 16 s on 16 vCPUs (AMD EPYC).", "Together these used 22 vCPU-minutes."]}}